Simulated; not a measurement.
{"formula": "MoO3", "space_group": "P2_1/m", "property": "pair of antisites", "of": {"defect": "Mo and O on each other's sites", "ends_as": "another defect, in which an exchanged atom lies far from the site that it was given", "charge": 0}, "method": {"name": "r²SCAN+rVV10 supercell, relaxed in a fixed cell", "program": "dft", "known_error": "It wasn't checked against measurement; in seven tests a larger cell changed it by up to 0.34 eV, and may change it by more where the two atoms aren't neighbours or leave their sites."}, "notes": ["Two nearby atoms of unlike elements, from among Mo and O, were exchanged in a supercell of 96 atoms that repeats every 11.5 Å, and all atoms were relaxed in the fixed cell.", "Only the neutral defect was calculated, though in a crystal with a gap a charged one may cost less.", "An element's sites are numbered in the order in which the structure lists them.", "The remaining notes are on the crystal's structure and ground state.", "The gap in r²SCAN+rVV10 is typically 20 to 30% too narrow, by our tests."], "caution": "The crystal's structure or ground state is in some doubt; see the notes after the results.", "structure": {"cell": {"a": 3.906, "b": 3.677, "c": 7.076, "beta": 103.56}, "sites": [["Mo", "2e", 0.1672, 0.25, 0.2102], ["O", "2e", 0.2275, 0.25, 0.4517], ["O", "2e", 0.5961, 0.25, 0.1778], ["O", "2e", 0.9438, 0.25, 0.8674]], "relaxed_in": "r²SCAN+rVV10", "starting_structure": "a calculated one from the Materials Project"}, "values": {"energy_to_exchange_two_nearby_atoms_eV": 7.25}, "ground_state": {"method": "r²SCAN+rVV10", "program": "dft", "energy_above_hull_meV_per_atom": 24, "magnetic_order": "none"}, "notes_on_the_results": {"notes": ["The cheapest pair that stays exchanged is Mo–O1 (1.67 Å), whose exchange takes 7.25 eV.", "The exchanged O ends 0.9 Å from the site that it was given, so the energy is that of what the swap turns into, and not of a plain pair of antisites. The distances that shorten by 0.4 Å or more, to under 3.6 Å, are 4 Mo–O from 2.76 to 2.04 Å, 1 O–O from 1.74 to 1.29 Å, 1 Mo–O from 2.76 to 2.32 Å, 1 Mo–O from 3.91 to 3.09 Å, 6 Mo–O from 4.06 to 3.51 Å, 2 O–O from 3.68 to 2.53 Å and 7 more, which may include new bonds. Besides, 5 O move by 0.8 to 1.0 Å.", "The crystal's gap in r²SCAN+rVV10 is 2.33 eV, and the swap leaves 2.0 electrons in it, about 0.5 eV above the valence band, and 2.0 electrons in it, about 1.7 eV above the valence band. Further filled levels lie up to about 0.1 eV above the valence band.", "A learned potential (PET-OMat) gave DFT its first guess, and found no other low minimum by pushing the atoms around this pair, leaving aside any in which it goes back. Mo–O3 (1.94 Å), Mo–O2 (1.74 Å), Mo–O2 (2.19 Å) and Mo–O3 (2.38 Å) don't count, since on relaxing one of the two atoms goes back to its own site. The relaxation kept any symmetry that the pair has, which may be all that stops its atoms from going back.", "The remaining notes are on the crystal's structure and ground state.", "The crystal lies 24 meV per atom above another structure of this formula, in space group P2_1/c."]}, "run_times": {"this_property": ["The learned potential PET-OMat, relaxations of a supercell with an antisite pair, 2 runs (96 atoms): 65 s (2 defect positions) and 1.7 min (3 defect positions) on 16 vCPUs (Intel Xeon).", "r²SCAN+rVV10 relaxation in a fixed cell, 6 runs (96 atoms, 9 k-points): from 58 s (7 steps) to 6.7 min (31 steps) on 16 vCPUs (AMD EPYC), summing to 20 min.", "r²SCAN+rVV10 single point, 11 runs (96 atoms): from 49 s (16 k-points) to 95 s (9 k-points, spin-polarised) on 16 vCPUs (AMD EPYC), summing to 13 min.", "r²SCAN+rVV10 single point, 2 runs (8 atoms): 6 s (108 k-points) and 8 s (192 k-points) on 4 vCPUs (AMD EPYC).", "Together these used 9.6 vCPU-hours.", "Its runs, timed or not, include those on the perfect crystal."]}}